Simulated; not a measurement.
{"formula": "AgAlTe2", "space_group": "I-42d", "property": "point defect", "of": {"defect": "I on Te's site"}, "method": {"name": "HSE06 supercell at one k-point, with the atoms held where r²SCAN+rVV10 left them after a search in PBEsol, and corrected for its size", "program": "VASP 6.6.1, with our DFT code for the band gap and the permittivities, and pydefect 0.10.1 for the correction", "known_error": "Twenty donors' levels were 0.13 eV from measured ones on average, but the eight deeper than 0.1 eV were 0.3 off and the worst 1.2."}, "notes": ["Charges from +1 to −1 were calculated, in a supercell of 48 atoms whose images lie 11.7 Å apart. There, at one mean-value k-point, away from Γ, VASP relaxed nine defect structures with PBEsol, and then, with r²SCAN+rVV10, the best at each charge that the defect held. A relaxation stops, often at its first step in the second functional, once it is predicted to gain under 4 meV more in the first or 8 meV in the second, and that gain is counted. One that runs out of steps may have up to 50 meV left. The size correction (after Kumagai and Oba) uses a static permittivity of 9.3 to 9.4 by axis.", "Only the nearest neighbours are listed, so longer bonds may be left out.", "The remaining notes are on the crystal's structure and ground state.", "r²SCAN+rVV10 puts Cu's and Ag's filled d levels too high, so such a compound's gap is typically 0.6 to 1.1 eV too narrow, and can close.", "With spin–orbit coupling a gap in r²SCAN+rVV10 is usually too narrow, so it needn't be nearer the real one than the gap without."], "caution": "Some of these results are doubtful; see the notes after them.", "values": {"host_band_gap_eV": 2.12, "stable_charges": [1, 0, -1], "transition_levels": [{"charges": "+1/0", "above_valence_band_eV": 1.73, "below_conduction_band_eV": 0.39}, {"charges": "0/-1", "above_valence_band_eV": 1.73, "below_conduction_band_eV": 0.38}]}, "structure": {"cell": {"a": 6.344, "c": 12.019}, "sites": [["Ag", "4a", 0, 0, 0], ["Al", "4b", 0, 0, 0.5], ["Te", "8d", 0.2706, 0.25, 0.125]], "relaxed_in": "r²SCAN+rVV10", "starting_structure": "a measured one from the Crystallography Open Database"}, "ground_state": {"method": "r²SCAN+rVV10", "program": "our DFT code", "energy_above_hull_meV_per_atom": 0, "magnetic_order": "none"}, "notes_on_the_results": {"notes": ["VASP then ran HSE06 on four of the defect's structures and on the perfect cell, with the atoms held. Those are the states that were stable in r²SCAN or might become so, and the hybrid hasn't tested any other charge. The valence-band top is the perfect cell's highest level, moved by r²SCAN's step from its k-point to the true top, and the gap of 2.1 eV is HSE06's by our DFT code. These values leave out spin–orbit coupling, which narrows the ground state's gap by 0.16 eV.", "As the Fermi level rises through the gap, the defect's charge goes from +1 to 0, then −1. (+1/0) lies 1.73 eV above the valence-band top and 0.39 eV below the conduction-band bottom. (0/−1) lies 1.73 eV above the valence-band top and 0.38 eV below the conduction-band bottom.", "Counting from the valence-band top, the study from r²SCAN+rVV10's energies, in the same gap, has (+1/0) at 1.57 eV; (0/−1) at 1.79 eV.", "At a charge of +1, it has 2 Al at 2.77 Å and 2 Ag at 3.07 to 3.11 Å, where Te had 2 Al at 2.62 Å and 2 Ag at 2.78 Å. At a charge of 0, with one unpaired electron and 30% of the atoms' spin on one Al, it has 1 Al at 2.60 Å and 2 Ag at 2.93 to 2.98 Å, where Te had 2 Al at 2.62 Å and 2 Ag at 2.78 Å, and one Al atom has moved 1.8 Å away from the defect's site. At a charge of −1, it has 1 Al at 2.61 Å and 2 Ag at 2.92 to 2.99 Å, where Te had 2 Al at 2.62 Å and 2 Ag at 2.78 Å, and one Al atom has moved 2.1 Å away from the defect's site.", "The charge 0 is stable by only 0.01 eV, which is within this method's error, so it may not be stable at all."]}, "run_times": {"this_property": ["Our DFT code, r²SCAN single point, 2 runs (8 atoms): 4 s (36 k-points) and 7 s (147 k-points) on 4 vCPUs (AMD EPYC).", "Our DFT code, r²SCAN single point with band energies, 3 runs (8 atoms): from 6 s (36 k-points, bands at 3 k-points) to 15 s (36 k-points, bands at 49 k-points) on 4 vCPUs (AMD EPYC), summing to 27 s.", "Our DFT code, HSE06 single point with band energies (8 atoms, 75 k-points, bands at 4 k-points): 1.8 min on 16 vCPUs (AMD EPYC).", "Our DFT code, r²SCAN DFPT Γ-point phonons, permittivity and Born charges with their ground state (8 atoms, 75 k-points, 6×6×6 k-mesh for the density and further k-points of its own for the field's response): 60 s on 16 vCPUs (AMD EPYC).", "pydefect, finite-size charge corrections, 17 runs: 2 s each on 4 vCPUs (Intel Xeon), summing to 34 s.", "Its runs, timed or not, include those on the perfect crystal, and the semilocal search for the defect's structures."]}}